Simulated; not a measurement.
{"material": "amorphous La₆₈Si₂₃Hf₉ oxide", "family": "amorphous high-κ oxides", "design": {"base": "La", "second": "Si", "second_percent": 23, "third": "Hf", "third_percent": 9, "fourth": null, "fourth_percent": 0, "nitrogen": 0}, "nominal_atomic_percent": {"Hf": 3.38, "La": 25.56, "O": 62.41, "Si": 8.65}, "method": "One cell of this glass, which learned potentials quenched from the melt and DFT then relaxed. One cell's values scatter about the glass's. Springs kept the hot anions from pairing. So fast a quench leaves more disorder than a real glass has, and the composition may really crystallise or unmix. VASP then calculated the cells in r²SCAN+rVV10 at one k-point, without spin. A cell counts as relaxed if no force is over 0.15 eV/Å. A learned potential proposes how the ions follow a strain or a field, and directions in which it slides are pinned. That can leave one cell's modulus a fifth too high. The moduli are Voigt's averages, an upper bound. Neighbours are counted within 1.32 times the cation's usual distance to its three nearest anions, and their means are over the cations. The mean bond length averages each kind of bond's median. The formation energy is from the elements' crystals and molecules, whose runs had their own cutoff and k-meshes, with no correction. The electrons' responses are plain r²SCAN's. The spectrum is of independent electrons on a finer mesh, with the empty bands raised by HSE06's shift. Tauc's line is fitted where α is 30,000 to 200,000 per cm, and no gap is given where it ends well below the cells' lowest transitions. The index is at 633 nm, from ε∞ in a finite field, with that spectrum's dispersion.", "check_against_measurements": {"summary": "Against measurements on dense films and bulk glasses of oxides and oxynitrides, this method's mean error, and its root-mean-square error in a change, were: density 1% low and 5% (45 cases); Young's modulus 18% low and 21% (29 cases); index 1% high and 3% (34 cases); dielectric constant κ 3% low and 37% (76 cases); Tauc gap 13% low and 23% (31 cases, and 1 with no value). Over amorphous materials of all sorts, they were 1% high and 2% for 50 bond lengths, and 1% high and 13% for 53 coordination numbers. No formation energy or thermal conductivity was compared.", "properties": {"density": {"bar": "met", "least_change_taken_as_resolved": "12%"}, "Young's modulus": {"bar": "missed, with an error in a change of 21% (23% among films), against a bar of 11% and 64% for predicting no change", "least_change_taken_as_resolved": "26%"}, "refractive index": {"bar": "missed, with an error in a change of 4.1% among films, against a bar of 3.5% and 19% for predicting no change", "least_change_taken_as_resolved": "7%"}, "dielectric constant κ": {"bar": "missed, with an error in a change of 37% (45% among films), against a bar of 15% and 90% for predicting no change", "least_change_taken_as_resolved": "57%"}, "Tauc gap": {"bar": "missed, with an error in a change of 23%, against a bar of 9% and 39% for predicting no change", "least_change_taken_as_resolved": "26%"}, "mean bond length": {"bar": "missed, with an error in a change of 2.7% among films, against a bar of 2% and 22% for predicting no change", "least_change_taken_as_resolved": "4%"}, "mean coordination number": {"bar": "missed, with an error in a change of 13% (15% among films), against a bar of 10% and 69% for predicting no change", "least_change_taken_as_resolved": "17%"}}}, "known_limit": "In the comparison with measurements, five of nine films with much La or Zr had a calculated κ of 1.6 to 1.8 times the measured one, though two of LaLuO₃ had a third too little. So a rise in κ that comes from adding either may not be real.", "atoms_in_the_cell": {"Hf": 4, "La": 26, "O": 63, "Si": 8}, "density_g_per_cm3": 5.812, "youngs_modulus_gpa": 88.753, "mean_coordination": 6.158, "mean_bond_length_angstrom": 2.331, "formation_energy_ev_per_atom": -3.6, "static_dielectric_constant": 18.824, "refractive_index": 1.946, "tauc_gap_ev": 5.46, "bulk_modulus_gpa": 77.729, "shear_modulus_gpa": 33.883, "electronic_dielectric_constant": 3.687, "hse06_gap_between_levels_at_gamma_ev": 4.898, "failures": [], "structure_from_the_learned_potential": {"cubic_cell_side_angstrom": 11.709, "positions_angstrom": {"Hf": [[4.687, 9.692, 7.114], [0.242, 2.328, 7.272], [7.88, 6.46, 3.954], [2.449, 3.879, 9.146]], "La": [[3.112, 6.442, 0.445], [6.807, 10.104, 2.881], [1.753, 10.649, 5.533], [1.141, 6.176, 3.562], [11.038, 5.348, 10.15], [8.127, 11.367, 11.643], [5.635, 0.856, 5.215], [11.489, 10.817, 2.145], [8.35, 3.512, 6.882], [0.543, 1.497, 10.897], [5.5, 3.132, 10.862], [3.16, 0.313, 8.951], [5.52, 9.216, 10.494], [9.698, 7.777, 1.26], [6.779, 5.819, 0.931], [7.549, 6.525, 9.091], [10.486, 6.163, 6.662], [9.092, 3.348, 3.113], [7.759, 9.162, 6.462], [9.717, 0.364, 5.275], [4.652, 7.132, 5.056], [3.615, 11.597, 1.585], [4.286, 4.078, 2.932], [10.281, 8.983, 9.421], [1.014, 2.048, 3.479], [2.285, 7.661, 8.534]], "O": [[6.034, 2.501, 3.515], [9.361, 5.071, 8.464], [1.041, 0.911, 8.591], [1.844, 11.141, 3.411], [5.506, 0.866, 9.661], [3.991, 6.077, 7.274], [0.381, 5.979, 1.052], [7.705, 10.999, 4.868], [3.701, 11.481, 6.642], [0.297, 7.661, 5.333], [4.913, 11.412, 3.375], [3.784, 9.768, 8.945], [6.061, 5.637, 3.383], [2.202, 11.108, 11.08], [6.887, 7.193, 5.488], [11.414, 4.09, 2.831], [2.198, 5.595, 10.049], [11.074, 10.095, 4.681], [9.453, 7.887, 4.701], [0.086, 9.539, 0.039], [3.271, 2.177, 4.691], [7.208, 3.189, 1.27], [11.428, 8.251, 2.892], [10.246, 0.126, 10.133], [10.592, 1.153, 3.224], [11.084, 3.846, 6.342], [4.638, 3.868, 6.089], [8.875, 5.617, 2.239], [7.408, 0.698, 2.03], [7.956, 9.487, 10.46], [3.053, 8.654, 6.435], [0.073, 6.908, 8.538], [2.29, 3.121, 7.114], [0.469, 3.471, 9.079], [10.023, 1.614, 7.749], [6.29, 11.093, 7.55], [3.218, 6.62, 2.934], [2.84, 2.454, 10.403], [5.687, 10.505, 0.698], [2.494, 8.449, 11.076], [1.993, 4.068, 1.801], [0.5, 1.068, 5.698], [9.241, 10.154, 1.534], [2.421, 4.594, 4.83], [8.005, 0.733, 9.176], [8.465, 2.201, 5.021], [11.465, 3.554, 0.168], [1.147, 1.009, 1.379], [9.537, 10.759, 7.742], [5.45, 9.329, 5.27], [9.536, 7.042, 10.773], [6.539, 5.051, 7.491], [6.977, 4.824, 10.564], [4.474, 3.96, 8.756], [8.815, 4.996, 4.987], [6.039, 8.409, 8.058], [4.67, 4.689, 0.766], [4.978, 1.819, 1.23], [6.52, 1.952, 7.371], [9.125, 7.812, 7.782], [0.942, 9.546, 9.272], [5.26, 7.237, 11.462], [7.556, 7.879, 2.394]], "Si": [[1.439, 9.675, 10.833], [6.418, 1.966, 2.027], [10.934, 8.505, 4.43], [4.967, 4.794, 7.443], [0.437, 4.371, 1.375], [3.097, 3.418, 5.717], [6.536, 0.733, 8.414], [9.544, 0.361, 8.686]]}}, "structure_relaxed_by_dft": {"cubic_cell_side_angstrom": 11.667, "positions_angstrom": {"Hf": [[4.682, 9.696, 7.029], [0.245, 2.34, 7.25], [7.835, 6.402, 3.947], [2.437, 3.896, 9.096]], "La": [[3.156, 6.429, 0.38], [6.765, 10.027, 2.893], [1.785, 10.686, 5.508], [1.179, 6.189, 3.527], [10.949, 5.311, 10.12], [8.074, 11.307, 11.573], [5.789, 0.943, 5.204], [11.421, 10.772, 2.152], [8.284, 3.485, 6.959], [0.567, 1.499, 10.862], [5.483, 3.078, 10.787], [3.174, 0.352, 8.892], [5.419, 9.227, 10.442], [9.701, 7.709, 1.302], [6.799, 5.75, 0.892], [7.446, 6.544, 9.105], [10.412, 6.133, 6.644], [8.985, 3.293, 3.18], [7.742, 9.12, 6.444], [9.701, 0.363, 5.312], [4.622, 7.096, 5.026], [3.604, 11.534, 1.641], [4.271, 4.052, 2.878], [10.251, 8.929, 9.401], [0.971, 2.085, 3.442], [2.261, 7.642, 8.445]], "O": [[6.101, 2.558, 3.451], [9.309, 5.052, 8.461], [1.036, 0.895, 8.525], [1.854, 11.02, 3.361], [5.535, 0.69, 9.739], [3.929, 6.028, 7.244], [0.327, 5.993, 1.036], [7.724, 10.94, 4.839], [3.744, 11.506, 6.606], [0.313, 7.583, 5.35], [4.95, 11.467, 3.41], [3.737, 9.763, 8.836], [6.036, 5.591, 3.35], [2.235, 11.11, 11.011], [6.85, 7.166, 5.462], [11.338, 4.106, 2.848], [2.188, 5.611, 9.993], [11.036, 10.049, 4.747], [9.434, 7.819, 4.701], [0.16, 9.51, 0.079], [3.228, 2.222, 4.602], [7.216, 3.113, 1.16], [11.411, 8.244, 2.915], [10.236, 0.126, 10.136], [10.491, 1.194, 3.26], [10.996, 3.827, 6.322], [4.651, 3.827, 6.054], [8.842, 5.537, 2.26], [7.36, 0.65, 1.987], [7.862, 9.469, 10.377], [3.043, 8.648, 6.36], [0.033, 6.902, 8.525], [2.279, 3.144, 7.066], [0.462, 3.459, 9.052], [9.999, 1.609, 7.736], [6.328, 11.065, 7.484], [3.24, 6.651, 2.858], [2.841, 2.465, 10.347], [5.56, 10.374, 0.779], [2.591, 8.465, 11.014], [1.956, 4.091, 1.791], [0.506, 1.1, 5.656], [9.224, 10.083, 1.493], [2.462, 4.666, 4.816], [8.01, 0.737, 9.163], [8.271, 2.108, 5.125], [11.382, 3.536, 0.184], [1.077, 0.997, 1.392], [9.544, 10.702, 7.732], [5.44, 9.3, 5.188], [9.445, 7.012, 10.776], [6.507, 5.082, 7.455], [6.978, 4.729, 10.486], [4.463, 3.93, 8.723], [8.727, 4.925, 5.012], [5.979, 8.399, 7.999], [4.674, 4.671, 0.719], [4.922, 1.83, 1.234], [6.402, 1.997, 7.512], [9.069, 7.776, 7.778], [0.94, 9.503, 9.247], [5.343, 7.14, 11.22], [7.541, 7.808, 2.386]], "Si": [[1.486, 9.66, 10.791], [6.395, 1.941, 1.971], [10.917, 8.461, 4.464], [4.945, 4.767, 7.408], [0.386, 4.387, 1.379], [3.094, 3.435, 5.668], [6.524, 0.694, 8.442], [9.546, 0.349, 8.679]]}}, "run_times": ["melt and quench on the learned potential PET-MAD-S 1.6 (with VASP's single points, to correct its pressure), 6 runs (101 to 104 atoms): 8,299 to 14,645 s each on 4 vCPUs (AMD EPYC).", "r²SCAN+rVV10 relaxation in VASP, 6 runs (101 to 104 atoms): 534 to 1,009 s each on 16 vCPUs (AMD EPYC, Intel Xeon).", "r²SCAN response to a field in VASP, 4 runs (101 to 104 atoms): 2,601 to 4,537 s each on 16 vCPUs (AMD EPYC, Intel Xeon).", "r²SCAN+rVV10 force constants in VASP, 4 runs (101 to 104 atoms): 796 to 1,649 s each on 16 vCPUs (AMD EPYC, Intel Xeon).", "r²SCAN+rVV10 elastic constants in VASP, 6 runs (101 to 104 atoms): 1,631 to 5,226 s each on 16 vCPUs (AMD EPYC, Intel Xeon).", "HSE06 levels in VASP, 4 runs (101 to 104 atoms): 512 to 607 s each on 16 vCPUs (AMD EPYC).", "r²SCAN optical spectrum in VASP, 4 runs (101 to 104 atoms): 1,345 to 1,771 s each on 16 vCPUs (AMD EPYC)."]}